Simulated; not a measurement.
{"formula": "KClO3", "space_group": "P2_1/m", "property": "relaxed structure and ground state", "method": {"name": "PBEsol", "program": "VASP 6.6.1", "in_general": "The crystal is relaxed with density functional theory in VASP, a plane-wave PAW code, using PBEsol, a GGA functional, with spin. DFT starts from a learned potential's guess (PET-MAD or PET-OMat) where that lies near the starting structure, and from the starting structure too where the guess goes far. A few collinear magnetic orders are tried wherever a moment survives, and the relaxation keeps the starting symmetry unless such an order lowers it. All this is at 0 K, for perfectly ordered crystals, without zero-point energy, spin–orbit coupling, a Hubbard U or long-range dispersion forces. VASP gives the energies, forces and stresses, and our own optimiser moves the atoms and the cell, with the stress corrected for the finite cutoff."}, "structure": {"cell": {"a": 4.635, "b": 5.607, "c": 7.097, "beta": 109.23}, "sites": [["K", "2e", 0.143, 0.25, 0.2935], ["Cl", "2e", 0.4494, 0.25, 0.8224], ["O", "2e", 0.7917, 0.25, 0.8881], ["O", "4f", 0.3441, 0.0353, 0.6913]], "relaxed_in": "PBEsol", "starting_structure": "a measured one from the Crystallography Open Database", "before_relaxation": {"space_group": "P2_1/m", "cell": {"a": 4.63, "b": 5.568, "c": 6.968, "beta": 108.37}, "sites": [["K", "2e", 0.1469, 0.25, 0.2914], ["Cl", "2e", 0.4465, 0.25, 0.8255], ["O", "2e", 0.7844, 0.25, 0.8835], ["O", "4f", 0.3399, 0.0361, 0.6943]]}}, "values": {"volume_Å3_per_atom": 17.42, "density_g_per_cm3": 2.34, "formation_energy_eV_per_atom": -0.827, "band_gap_eV": 5.4, "least_direct_gap_eV": 5.4, "magnetic_order": "none"}, "measured": ["Measured at an unlisted temperature: a = 4.630 Å, b = 5.568 Å, c = 6.968 Å and β = 108.37° (Acta Crystallographica B 37, 913, 1981; COD 2106873). The relaxed volume is 2.1% larger. In the measured cell, the relaxed fractional coordinates put every atom within 0.04 Å of its measured place."], "notes_on_the_results": {"notes": ["Relaxed KClO₃: space group P2_1/m, 10 atoms in the primitive cell, 17.42 Å³ per atom, 2.34 g/cm³", "Neighbours: K has 9 O at 2.80 to 3.14 Å. Cl has 3 O at 1.50 Å. O1 has 1 Cl at 1.50 Å and 3 K (1 at 2.80 and 2 at 3.14 Å). O2 has 1 Cl at 1.50 Å and 3 K (1 at 2.80, 1 at 2.84 and 1 at 2.92 Å).", "Formation energy: −0.827 eV per atom, from bcc K (space group Im-3m), Cl₂ molecules and O₂ molecules.", "Magnetism: no moments survive from a start with parallel spins.", "Band gap (PBEsol): 5.40 eV, direct, at a point near k = (0.5, 0.3, −0.5). The valence bands are as high at a point near k = (0.5, 0.2, −0.5), to within 0.01 eV. Here k is in the reciprocal axes of the conventional cell."]}, "run_times": {"this_calculation": ["VASP, PBEsol single point, 2 runs (10 atoms): 36 s (120 k-points) and 40 s (36 k-points, spin-polarised, light settings) on 16 vCPUs (AMD EPYC).", "The learned potential PET-OMat, finite-difference Hessian to precondition DFT's relaxation (10 atoms): 15 s on 4 vCPUs (AMD EPYC).", "VASP, PBEsol relaxation (10 atoms, 36 k-points, 4 steps): 71 s on 16 vCPUs (AMD EPYC).", "VASP, PBEsol single point with band energies (10 atoms, 48 k-points, bands at 206 k-points): 1.8 min on 16 vCPUs (Intel Xeon).", "Together these used 69 vCPU-minutes."]}}